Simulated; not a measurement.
{"formula": "Mg8CoAg2", "space_group": "Immm", "property": "plasma frequency and Fermi velocity", "method": {"name": "r²SCAN", "program": "The DFT code and BoltzTraP2 26.3.1", "known_error": "In our tests on 28 metals, its plasma frequencies missed the measured ones by 13% in the median and were mostly too high, most of all in the magnets Fe and FeSn, at 1.7 and 2.6 times the measured."}, "notes": ["BoltzTraP2 interpolated the bands from 2746 irreducible k-points. The sums over the Fermi surface are at 300 K, without spin–orbit coupling. The plasma frequency is Drude's, unscreened. All electrons are taken to have one mean free path λ, which isn't calculated. Correlations that make electrons heavier are left out.", "These are the figures of the magnetic order that is given, and can change much with that order.", "The remaining notes are on the crystal's structure and ground state.", "r²SCAN puts the magnetic metals Cr, Fe and Co too low in energy beside many of their compounds, so one that has been made can seem unstable, most of all where that element is among its competing phases.", "r²SCAN can give a metal moments that are too large, or that the real one lacks, and can choose the wrong order."], "structure": {"cell": {"a": 4.622, "b": 7.678, "c": 12.066}, "sites": [["Mg", "4g", 0, 0.3128, 0], ["Mg", "4i", 0, 0, 0.1357], ["Mg", "8l", 0, 0.2182, 0.3488], ["Co", "2b", 0, 0.5, 0.5], ["Ag", "4j", 0.5, 0, 0.2975]], "relaxed_in": "r²SCAN", "starting_structure": "a calculated one from the Alexandria database"}, "values": {"plasma_frequency_eV": 3.84, "rms_fermi_velocity_1e5_m_per_s": 5.52, "resistivity_times_mean_free_path_1e-16_ohm_m2": 20.6, "lowest_plasma_frequency_eV": 3.53, "highest_plasma_frequency_eV": 4.11, "resistivity_times_mean_free_path_along_best_axis_1e-16_ohm_m2": 18.1, "resistivity_times_mean_free_path_along_worst_axis_1e-16_ohm_m2": 24.7}, "ground_state": {"method": "r²SCAN", "program": "dft", "energy_above_hull_meV_per_atom": 86, "magnetic_order": "antiferromagnetic"}, "notes_on_the_results": {"notes": ["The plasma frequency is 4.11 eV along a, 3.85 along b and 3.53 along c, with a root mean square of 3.84. On their own k-mesh, these sums have 0.36 states per eV and atom at the Fermi level.", "The resistivity times λ is 18.1 × 10⁻¹⁶ Ω m² along a, 20.0 along b and 24.7 along c, with a harmonic mean of 20.6."]}, "run_times": {"this_property": ["r²SCAN single point with band energies, 14 runs (22 atoms, 240 k-points, spin-polarised): from 79 s (bands at 149 k-points) to 4.1 min (bands at 549 k-points) on 16 vCPUs, summing to 42 min.", "BoltzTraP2, band interpolation and Boltzmann transport, 5 runs (22 atoms, 16 bands): from 6 s (55 irreducible k-points) to 55 s (2,746 irreducible k-points) on 4 vCPUs (AMD EPYC), summing to 92 s.", "Together these used 11 vCPU-hours."]}}